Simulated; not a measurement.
{"material": "amorphous Zn₈₀Si₂₀ oxide", "family": "amorphous oxide semiconductors", "design": {"base": "Zn", "second": "Si", "second_percent": 20, "third": null, "third_percent": 0, "fourth": null, "fourth_percent": 0}, "nominal_atomic_percent": {"O": 54.55, "Si": 9.09, "Zn": 36.36}, "method": "One cell of this glass, which learned potentials quenched from the melt and DFT then relaxed. One cell's values scatter about the glass's. Springs kept the hot anions from pairing. So fast a quench leaves more disorder than a real glass has, and the composition may really crystallise or unmix. VASP then calculated the cells in r²SCAN+rVV10 at one k-point, without spin. A cell counts as relaxed if no force is over 0.15 eV/Å. A learned potential proposes how the ions follow a strain or a field, and directions in which it slides are pinned. That can leave one cell's modulus a fifth too high. The moduli are Voigt's averages, an upper bound. Neighbours are counted within 1.32 times the cation's usual distance to its three nearest anions, and their means are over the cations. The mean bond length averages each kind of bond's median. The formation energy is from the elements' crystals and molecules, whose runs had their own cutoff and k-meshes, with no correction. The electrons' responses are plain r²SCAN's. ε∞ is from our DFT code, by perturbation theory on a 3×3×3 mesh, with the cells as VASP had relaxed them. The ions' part of κ is VASP's, with Born charges from a finite field at one k-point. The spectrum is VASP's, of independent electrons on a 3×3×3 mesh, with the empty bands raised by HSE06's shift. Tauc's line is fitted where α is 30,000 to 200,000 per cm, and no gap is given where it ends well below the cells' lowest transitions. The index is at 633 nm, from our DFT code's ε∞, with that spectrum's dispersion.", "check_against_measurements": {"summary": "Against measurements on dense films and bulk glasses of oxides and oxynitrides, this method's mean error, and its root-mean-square error in a change, were: density 1% low and 5% (45 cases); Young's modulus 18% low and 21% (29 cases); index 1% high and 3% (34 cases); dielectric constant κ 3% low and 37% (76 cases); Tauc gap 13% low and 23% (31 cases, and 1 with no value). Over amorphous materials of all sorts, they were 1% high and 2% for 50 bond lengths, and 1% high and 13% for 53 coordination numbers. No formation energy or thermal conductivity was compared. Those cases had ε∞ from VASP's finite field at one k-point, so the index and κ with our DFT code's ε∞ haven't been compared with measurements.", "properties": {"density": {"bar": "met", "least_change_taken_as_resolved": "12%"}, "Young's modulus": {"bar": "missed, with an error in a change of 21% (23% among films), against a bar of 11% and 64% for predicting no change", "least_change_taken_as_resolved": "26%"}, "refractive index": {"bar": "missed, with an error in a change of 4.1% among films, against a bar of 3.5% and 19% for predicting no change", "least_change_taken_as_resolved": "7%"}, "dielectric constant κ": {"bar": "missed, with an error in a change of 37% (45% among films), against a bar of 15% and 90% for predicting no change", "least_change_taken_as_resolved": "57%"}, "mean bond length": {"bar": "missed, with an error in a change of 2.7% among films, against a bar of 2% and 22% for predicting no change", "least_change_taken_as_resolved": "4%"}, "mean coordination number": {"bar": "missed, with an error in a change of 13% (15% among films), against a bar of 10% and 69% for predicting no change", "least_change_taken_as_resolved": "17%"}}}, "atoms_in_the_cell": {"O": 54, "Si": 9, "Zn": 36}, "density_g_per_cm3": 4.736, "youngs_modulus_gpa": 84.352, "mean_coordination": 4.133, "mean_bond_length_angstrom": 1.915, "formation_energy_ev_per_atom": -1.92, "static_dielectric_constant": 11.654, "refractive_index": 1.902, "bulk_modulus_gpa": 78.968, "shear_modulus_gpa": 31.904, "electronic_dielectric_constant": 3.495, "hse06_gap_between_levels_at_gamma_ev": 2.878, "failures": [], "structure_from_the_learned_potential": {"cubic_cell_side_angstrom": 10.72, "positions_angstrom": {"O": [[10.617, 10.155, 9.771], [8.989, 10.353, 6.886], [9.783, 8.101, 8.438], [3.34, 2.212, 0.72], [7.712, 2.362, 2.98], [4.775, 3.744, 4.321], [2.599, 1.775, 5.741], [1.568, 8.105, 9.53], [0.811, 3.839, 8.089], [7.074, 3.341, 0.022], [0.82, 0.87, 2.069], [6.62, 8.968, 1.467], [4.918, 8.789, 4.547], [2.977, 10.074, 1.444], [0.97, 6.57, 7.008], [0.868, 8.892, 2.541], [4.328, 4.789, 0.822], [1.183, 9.935, 6.75], [6.714, 8.041, 7.273], [1.525, 5.072, 0.434], [5.705, 0.959, 0.503], [8.894, 0.436, 1.343], [9.741, 1.857, 8.307], [2.338, 10.543, 3.956], [5.955, 4.657, 6.726], [0.405, 6.074, 2.868], [10.048, 7.908, 0.341], [1.939, 3.847, 2.961], [7.52, 10.2, 4.679], [8.594, 7.935, 2.776], [5.175, 8.118, 10.004], [2.611, 7.31, 4.503], [9.973, 0.575, 4.61], [0.254, 2.597, 10.524], [3.287, 4.512, 6.275], [4.425, 2.494, 8.704], [9.216, 4.171, 9.224], [3.1, 7.099, 1.1], [6.914, 10.546, 8.783], [7.088, 5.634, 9.377], [8.636, 5.158, 6.527], [9.786, 8.651, 5.193], [10.03, 3.605, 2.879], [1.939, 1.281, 8.395], [6.701, 5.434, 2.671], [8.768, 5.221, 0.816], [3.491, 5.87, 9.442], [3.823, 10.109, 9.247], [0.59, 4.553, 5.067], [5.21, 0.701, 3.516], [4.891, 6.256, 5.003], [3.73, 7.837, 6.85], [4.766, 10.572, 6.636], [6.973, 1.904, 6.374]], "Si": [[0.005, 8.527, 9.725], [4.036, 7.623, 5.245], [10.459, 3.112, 9.068], [9.064, 10.109, 5.28], [4.788, 4.763, 5.645], [1.72, 10.282, 2.484], [8.014, 4.586, 10.24], [0.508, 4.513, 3.456], [3.019, 5.683, 0.284]], "Zn": [[6.749, 1.557, 4.424], [2.827, 3.117, 4.479], [3.195, 1.17, 9.83], [5.991, 9.893, 10.498], [0.244, 0.355, 8.063], [10.519, 6.079, 0.867], [7.355, 1.621, 1.161], [7.037, 7.146, 2.107], [0.158, 8.281, 6.758], [6.076, 9.691, 3.112], [4.254, 0.865, 1.802], [7.229, 6.172, 7.371], [5.026, 4.628, 2.613], [10.552, 0.787, 0.368], [3.235, 8.766, 10.63], [2.416, 6.892, 8.219], [9.662, 1.575, 2.939], [2.876, 10.387, 7.557], [5.089, 2.956, 10.495], [5.483, 1.217, 7.81], [10.46, 5.023, 6.939], [1.974, 5.809, 5.569], [2.631, 2.913, 7.54], [1.688, 3.127, 1.062], [2.088, 7.37, 2.655], [8.182, 4.246, 2.522], [3.92, 0.376, 4.941], [8.124, 9.054, 8.2], [5.391, 6.251, 9.901], [4.982, 8.728, 8.175], [6.242, 9.378, 5.934], [1.101, 0.539, 5.287], [8.081, 1.099, 7.835], [7.626, 3.637, 6.427], [10.248, 7.787, 3.55], [8.779, 9.237, 1.438]]}}, "structure_relaxed_by_dft": {"cubic_cell_side_angstrom": 10.676, "positions_angstrom": {"O": [[10.494, 10.097, 9.707], [8.985, 10.336, 6.862], [9.73, 8.024, 8.393], [3.3, 2.218, 0.778], [7.643, 2.414, 2.975], [4.931, 3.6, 4.36], [2.66, 1.689, 5.782], [1.566, 8.087, 9.472], [0.867, 3.84, 8.084], [7.064, 3.332, 10.64], [0.818, 0.907, 2.025], [6.581, 8.961, 1.413], [4.909, 8.739, 4.507], [2.95, 10.031, 1.394], [0.985, 6.525, 6.986], [0.825, 8.876, 2.502], [4.329, 4.741, 0.847], [1.218, 9.878, 6.722], [6.718, 8.035, 7.248], [1.513, 4.999, 0.466], [5.664, 1.001, 0.504], [8.83, 0.439, 1.371], [9.695, 1.903, 8.222], [2.336, 10.521, 3.895], [5.926, 4.738, 6.74], [0.414, 6.041, 2.878], [10.013, 7.852, 0.346], [1.992, 3.836, 3.019], [7.531, 10.125, 4.646], [8.511, 7.923, 2.783], [5.121, 8.065, 9.911], [2.565, 7.305, 4.481], [9.968, 0.587, 4.59], [0.191, 2.592, 10.507], [3.277, 4.435, 6.166], [4.364, 2.489, 8.672], [9.22, 4.218, 9.164], [3.085, 7.043, 1.089], [6.9, 10.55, 8.756], [7.086, 5.657, 9.333], [8.615, 5.157, 6.47], [9.785, 8.614, 5.177], [10.037, 3.568, 2.831], [1.859, 1.267, 8.437], [6.68, 5.433, 2.672], [8.741, 5.211, 0.818], [3.467, 5.774, 9.407], [3.838, 10.124, 9.247], [0.559, 4.505, 5.077], [5.19, 0.702, 3.517], [4.812, 6.147, 4.821], [3.776, 7.67, 6.797], [4.761, 10.426, 6.66], [6.859, 1.949, 6.363]], "Si": [[10.666, 8.471, 9.675], [4.029, 7.551, 5.174], [10.435, 3.118, 9.031], [9.056, 10.072, 5.25], [4.801, 4.719, 5.615], [1.696, 10.253, 2.432], [8.002, 4.595, 10.182], [0.528, 4.48, 3.468], [3.007, 5.607, 0.304]], "Zn": [[6.435, 1.938, 4.395], [2.852, 3.026, 4.51], [3.11, 1.173, 9.873], [5.903, 9.879, 10.423], [0.189, 0.34, 7.99], [10.501, 6.023, 0.855], [7.323, 1.657, 1.143], [6.96, 7.144, 2.071], [0.191, 8.232, 6.733], [6.267, 9.772, 3.088], [4.234, 0.862, 1.824], [7.261, 6.203, 7.343], [5.019, 4.611, 2.634], [10.46, 0.775, 0.346], [3.229, 8.713, 10.571], [2.429, 6.829, 8.188], [9.565, 1.574, 2.945], [2.852, 10.4, 7.581], [5.051, 2.945, 10.46], [5.421, 1.165, 7.831], [10.421, 4.998, 6.935], [1.961, 5.775, 5.529], [2.63, 2.882, 7.553], [1.61, 3.038, 1.149], [2.065, 7.361, 2.627], [8.173, 4.26, 2.507], [3.935, 0.173, 4.924], [8.104, 9.055, 8.193], [5.361, 6.203, 9.807], [4.949, 8.696, 8.087], [6.272, 9.306, 5.866], [1.127, 0.529, 5.264], [8.032, 1.139, 7.764], [7.583, 3.651, 6.465], [10.176, 7.727, 3.532], [8.75, 9.182, 1.398]]}}, "run_times": ["melt and quench on the learned potential PET-MAD-S 1.6, 6 runs (99 atoms): 2,000 to 5,266 s each on 16 vCPUs (Intel Xeon).", "r²SCAN response to a field in our DFT code, 4 runs (99 atoms): 23 to 25 s each on one H100."]}